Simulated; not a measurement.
{"formula": "CuIn3P2Te2", "space_group": "P-4m2", "property": "point defect", "of": {"defect": "Cu on In's site", "site": ["In", "1d", 0, 0, 0.5]}, "method": {"name": "r²SCAN+rVV10 supercell at one k-point, searched from several starting structures in PBEsol, corrected for its size, and set against HSE06's band edges", "program": "VASP 6.6.1, with our DFT code for the band edges and the permittivity, and pydefect 0.10.1 for the correction", "known_error": "This sort of defect wasn't checked systematically, but donors' levels deeper than 0.1 eV were 0.4 eV from measured ones on average, and anion vacancies' 0.6 eV; formation energies were 0.5 eV off for Schottky and Frenkel pairs, nearly all in halides, and a like calculation of neutral oxygen vacancies was 0.8 eV off."}, "notes": ["Charges from 0 to −4 were calculated, in a supercell of 48 atoms whose images lie 9.5 Å apart. There, at one mean-value k-point, away from Γ, VASP relaxed 16 defect structures with PBEsol, and then, with r²SCAN+rVV10, the best at each charge that the defect held. A relaxation stops, often at its first step in the second functional, once it is predicted to gain under 4 meV more in the first or 8 meV in the second, and that gain is counted. One that runs out of steps may have up to 50 meV left. The size correction (after Kumagai and Oba) uses a static permittivity of 12.0 to 12.2 by axis, from our DFT code's perturbation theory with r²SCAN. That functional gives this crystal a direct gap of only 0.32 eV, so the permittivity is a rough one, from a coarse k-mesh that avoids the points of high symmetry. Of two sites it is on the one that is lowest at a charge of −2, by 0.29 eV in PBEsol. Its other charges were started only there, and on another site its levels may differ.", "Only the nearest neighbours are listed, so longer bonds may be left out.", "The remaining notes are on the crystal's structure and ground state.", "The ground state's two gaps alone don't show whether spin–orbit coupling has inverted the bands.", "r²SCAN+rVV10 puts Cu's and Ag's filled d levels too high, so such a compound's gap is typically 0.6 to 1.1 eV too narrow, and can close.", "With spin–orbit coupling a gap in r²SCAN+rVV10 is usually too narrow, unless the bands are inverted, so it needn't be nearer the real one than the gap without."], "caution": "Some of these results are doubtful; see the notes after them.", "structure": {"cell": {"a": 4.262, "c": 12.137}, "sites": [["Cu", "1a", 0, 0, 0], ["In", "1d", 0, 0, 0.5], ["In", "2f", 0.5, 0.5, 0.2639], ["P", "2g", 0, 0.5, 0.3817], ["Te", "2g", 0, 0.5, 0.8845]], "relaxed_in": "r²SCAN+rVV10", "starting_structure": "a calculated one, made by putting other elements into a structure from the Materials Project or the Crystallography Open Database and relaxing it with the learned potential PET-OMat"}, "values": {"host_band_gap_eV": 0.8, "stable_charges": [0, -1, -2], "further_charges_may_be_stable": true, "transition_levels": [{"charges": "0/-1", "above_valence_band_eV": 0.04, "below_conduction_band_eV": 0.76, "kind": "shallow acceptor"}, {"charges": "-1/-2", "above_valence_band_eV": 0.17, "below_conduction_band_eV": 0.63, "kind": "shallow acceptor"}], "formation_energy_with_fermi_level_at_valence_band_top_eV": {"0": 1.46, "-1": 1.5, "-2": 1.67}, "formation_energy_with_fermi_level_in_mid_gap_eV": 0.86, "growth_for_these_energies": {"favours_the_defect": "most", "chemical_potentials_from_elements_at_0_K_eV": {"Cu": -0.07, "In": -0.48}, "in_equilibrium_with": ["the phases into which the crystal would decompose, in its place", "solid Cu₂P from Alexandria", "solid InP from the Materials Project", "solid InTe (structure by analogy)", "solid CuIn₅Te₈ from the Materials Project"]}}, "ground_state": {"method": "r²SCAN+rVV10", "program": "our DFT code", "energy_above_hull_meV_per_atom": 12, "magnetic_order": "none"}, "notes_on_the_results": {"notes": ["Aligned by the mean electrostatic potential, HSE06's valence-band top lies 0.38 eV below r²SCAN+rVV10's, and its conduction-band bottom 0.11 eV above r²SCAN+rVV10's, whose gap is 0.31 eV with the supercell's settings. These values leave out spin–orbit coupling, which narrows the ground state's gap by 0.12 eV. Unless it is said below, a deep level stays put while those edges move, so its depth changes by that edge's shift.", "The level (0/−1) is shallow: no deeper state of its hole was found by a search that began in PBEsol, and a hydrogen-like model with a calculated band mass of 0.46 free-electron masses binds it by roughly 0.043 eV. The level (−1/−2) is shallow: no deeper state of its hole was found by a search that began in PBEsol, and a hydrogen-like model with a calculated band mass of 0.46 free-electron masses binds it by roughly 0.17 eV.", "At a charge of −2, it has 4 P at 2.32 Å, where In had 4 P at 2.57 Å.", "These energies put the crystal 12 meV per atom above its competing phases of other formulas, which is within the functional's error, so it is taken as level with them, which narrows the chemical potentials' range or fixes them.", "Where Cu has a partly filled d or f shell, its levels are less sure, since r²SCAN misplaces such a shell. No run was made at a positive charge, since the search stops where PBEsol shows no level of the defect's own for more holes, so such a state isn't ruled out."]}, "run_times": {"this_property": ["Our DFT code, r²SCAN single point, 2 runs (8 atoms): 10 s (50 k-points) and 14 s (243 k-points) on 4 vCPUs (AMD EPYC).", "Our DFT code, r²SCAN single point with band energies, 4 runs (8 atoms): from 10 s (147 k-points, bands at 4 k-points) to 25 s (100 k-points, bands at 78 k-points) on 4 vCPUs (AMD EPYC), summing to 58 s.", "Our DFT code, HSE06 single point with band energies (8 atoms, 147 k-points, bands at 3 k-points): 2.2 min on 16 vCPUs (AMD EPYC).", "Our DFT code, HSE06 single point (8 atoms, 147 k-points): 69 s on 16 vCPUs (AMD EPYC).", "Our DFT code, r²SCAN DFPT permittivity and Born charges with their ground state (8 atoms, 36 k-points): 4.1 min on 4 vCPUs (AMD EPYC).", "Our DFT code, r²SCAN DFPT Γ-point phonons with their ground state (8 atoms, 36 k-points): 12 min on 4 vCPUs (AMD EPYC).", "pydefect, finite-size charge corrections, 14 runs: 2 to 4 s each on 4 vCPUs, summing to 40 s.", "Its runs, timed or not, include those on the perfect crystal, and any on an element, but not those behind its hull of competing phases."]}}